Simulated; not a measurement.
{"formula": "EuB2O4Cl", "space_group": "P-1", "property": "band gap", "method": {"name": "HSE06, without phonons or spin–orbit coupling", "program": "dft", "known_error": "We have no test on trivalent europium, whose empty 4f level may set the gap, and in our tests on three chalcogenides of divalent europium, whose gaps start from 4f levels, HSE06 was 1 to 1.5 eV narrower than the measured gap."}, "notes": ["HSE06's band edges were sought on its k-mesh, at points where the ground state's bands lie at or near their edges, and where its own levels pointed to a narrower gap. So a place that symmetry doesn't fix is usually taken from those bands, and is only rough.", "HSE06 with spin–orbit coupling isn't set up here for magnets.", "Spin–orbit coupling, which is left out, splits a partly filled f shell, and may change this gap markedly.", "Coordinates of k are in the reciprocal axes of the conventional cell.", "The remaining notes are on the crystal's structure and ground state.", "r²SCAN puts Eu's filled 4f levels too high, which narrows the gap of a compound of divalent Eu or closes it, and its volume can be 5% too small. It also binds trivalent Eu too weakly, by about 0.6 eV for each Eu atom beyond its usual error, in our test against measurement.", "r²SCAN can choose the wrong magnetic order, or give one to a crystal that really has none."], "caution": "The crystal's structure or ground state is in some doubt; see the notes after the results.", "structure": {"cell": {"a": 4.211, "b": 6.448, "c": 8.086, "alpha": 82.48, "beta": 86.64, "gamma": 72.36}, "sites": [["Eu", "2i", 0.1688, 0.0436, 0.2142], ["B", "2i", 0.1862, 0.346, 0.8513], ["B", "2i", 0.4121, 0.4395, 0.1966], ["O", "2i", 0.0752, 0.464, 0.1789], ["O", "2i", 0.1676, 0.1511, 0.9229], ["O", "2i", 0.3916, 0.7651, 0.7904], ["O", "2i", 0.5034, 0.367, 0.8138], ["Cl", "2i", 0.1257, 0.2019, 0.5393]], "relaxed_in": "r²SCAN", "starting_structure": "a guess, made by putting other elements into another crystal's structure, and relaxing or resizing it with learned potentials"}, "values": {"band_gap_eV": 1.73, "gap_type": "direct", "valence_top_at": "near k = (0.11, 0.04, 0.16)", "conduction_bottom_at": "near k = (0.11, 0.04, 0.16)", "least_direct_gap_eV": 1.73, "band_gap_with_spin_orbit_eV": null}, "ground_state": {"method": "r²SCAN", "program": "dft", "energy_above_hull_meV_per_atom": 33, "band_gap_eV": 0.19, "magnetic_order": "ferromagnetic"}, "notes_on_the_results": {"notes": ["Both edges belong to the majority spin.", "The conduction bands are as low at Γ, to within 0.01 eV.", "The remaining notes are on the crystal's structure and ground state.", "Its Eu has a moment of about 6 μB, which marks it as trivalent, or nearly so. The real trivalent ion has no moment in its ground state, since its orbital moment, which is left out here, cancels its spin. r²SCAN also puts its one empty majority-spin 4f level at or just above the Fermi level, which closes any real gap or makes it far too narrow."]}, "run_times": {"this_property": ["HSE06 single point with band energies (16 atoms, 40 k-points, bands at 8 k-points, spin-polarised): 93 s on 16 vCPUs (Intel Xeon)."]}}